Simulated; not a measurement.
{"formula": "CeSe2Cl2", "space_group": "C2/m", "property": "spin–orbit splittings at the band edges", "method": {"name": "r²SCAN with spin–orbit coupling", "program": "dft", "known_error": "In our tests on 11 semiconductors with no atom heavier than tellurium, r²SCAN's split-off energies were typically 5% under the measured ones (in Carrier and Wei, arXiv:cond-mat/0403409), while its gaps are usually too narrow, and its spin splittings have had only one test against measurement (Sakano et al., arXiv:1205.3005)."}, "notes": ["The bands, and so the gap, were made self-consistent with spin–orbit coupling, with no atom moved.", "The crystal has an inversion, which with time reversal keeps every level twofold, so no band's spins are split.", "Coordinates of k are in the reciprocal axes of the conventional cell."], "caution": "The crystal's structure or ground state is in some doubt; see the notes after the results.", "values": {"r²SCAN_gap_without_the_coupling_eV": 0.46, "r²SCAN_gap_with_the_coupling_eV": 0.38, "valence_top_at": "near k = (0.23, 0.02, −0.21)", "conduction_bottom_at": "near k = (0.67, 0, −0.42)", "valence_spin_splitting_meV": 0, "valence_spin_splitting_coefficient_α_eV_Å": 0, "conduction_spin_splitting_meV": 0, "conduction_spin_splitting_coefficient_α_eV_Å": 0}, "structure": {"cell": {"a": 6.86, "b": 13.183, "c": 6.798, "beta": 113.23}, "sites": [["Ce", "4g", 0, 0.1519, 0], ["Se", "4i", 0.1482, 0, 0.3474], ["Se", "4i", 0.3431, 0, 0.1369], ["Cl", "8j", 0.2795, 0.2918, 0.2497]], "relaxed_in": "r²SCAN+rVV10", "starting_structure": "a calculated one from the Alexandria database"}, "ground_state": {"method": "r²SCAN+rVV10", "program": "dft", "energy_above_hull_meV_per_atom": 97, "magnetic_order": "none"}, "notes_on_the_results": {"notes": ["Without the coupling, neither edge is a threefold level that lies clear of the other bands, so no split-off energy is given.", "The remaining notes are on the crystal's structure and ground state.", "In r²SCAN+rVV10, a gap as narrow as this crystal's is often half the real one, or less."]}, "run_times": {"this_property": ["r²SCAN single point, 2 runs (10 atoms): 14 s (36 k-points) and 33 s (135 k-points) on 4 vCPUs (Intel Xeon).", "r²SCAN single point with band energies (10 atoms, 80 k-points, bands at 147 k-points): 18 s on 16 vCPUs (Intel Xeon).", "r²SCAN single point with band energies (10 atoms, 80 k-points, bands at 30 k-points): 31 s on 4 vCPUs (Intel Xeon).", "r²SCAN+SOC single point with band energies (10 atoms, 60 k-points, with a search for the band edges over many further k-points): 19 s on 16 vCPUs (Intel Xeon).", "Together these used 15 vCPU-minutes."]}}